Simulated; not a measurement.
{"material": "amorphous Al₀.₅Ti₀.₅O₁.₂₇N₀.₃₂ on GaN", "family": "amorphous insulators on GaN and silicon carbide", "design": {"channel": "GaN", "host": "Ti", "guest": "Al", "share": 0.5, "nitrogen": 0.2}, "what": "one cell of amorphous Al₀.₅Ti₀.₅O₁.₂₇N₀.₃₂", "formula": "Al22Ti22N14O56", "method": "Quenched from the melt with the learned potential PET-MAD, which also gave the vibrations, and relaxed with its cell in r²SCAN (our DFT code). The gap with vibrations is from one snapshot, so its difference from the gap at rest is noisy. A gap is at Γ. It passes over one filled level for every 20 anions, and up to as many empty ones that are spread over fewer than ten atoms. The optical permittivity is from r²SCAN in VASP.", "check_against_measurements": {"summary": "Barriers for holes were compared with 18 photoemission values from three groups, mostly of simple oxides on GaN. A change of insulator within one group's values was 0.63 eV off, against 1.03 eV for predicting no change, but among the metal oxides alone it was hardly better than predicting no change. Barriers for electrons failed the same check (1.6 eV off, no better than no change), and oxynitrides, the interface's own dipole and the other properties are unchecked.", "properties": {"barrier for holes": {"bar": "missed, with an error in a change of 0.63 eV, where 0.5 was allowed and predicting no change gives 1.03", "least_change_taken_as_resolved": "0.65 eV"}}, "failed": {"barrier for electrons": "an error in a change of 1.63 eV, against a bar of 0.50 and 1.60 for predicting no change"}}, "known_limit": "Against 12 measured cases on GaN and SiC, ten of this method's conduction edges were within about 0.8 eV, as often high as low. MgO's was about 3 eV too low, and that of an oxide of Al and Ti 1.5 eV too high. So a change in the barrier for electrons between insulators was no better than predicting none.", "caveats": ["By our own rule, a cell is partly crystallised if its cations' strongest Bragg peak is over half a perfect crystal's. Glassy ones have 0.15 to 0.4 of it, and some lie between.", "The hybrid's gaps of these glasses can miss those of real films by about 2 eV either way. Silica's is 9.9 eV against a measured 8.9 (Afanas'ev and Stesmans, 2000), and MgO's barriers on GaN are 2.3 eV for holes and 0.1 for electrons, against a measured 1.2 and 2.8 (Supardan and colleagues, 2019)."], "quench_ps": 14.4, "partly_crystallised": false, "density_g_cm3": 3.3, "optical_permittivity_zz": 4.108, "gap_ev": {"r2scan": 2.696, "hse06": 3.731, "dielectric_dependent_pbe0": 4.432, "dielectric_dependent_pbe0_with_vibrations": 4.31}, "cations": {"Al": {"anions_around": 4.409, "median_bond_angstrom": 1.818}, "Ti": {"anions_around": 5.182, "median_bond_angstrom": 1.949}}, "largest_force_left_ev_angstrom": 0.036, "structure_from_learned_potential": {"lattice_angstrom": [[11.111, 0.0, 0.0], [0.0, 11.111, 0.0], [0.0, 0.0, 11.111]], "sites_fractional": [["O", 0.8047, 0.9165, 0.3145], ["O", 0.7342, 0.05, 0.4872], ["O", 0.1554, 0.7497, 0.6379], ["Al", 0.4614, 0.8771, 0.9741], ["O", 0.4667, 0.2554, 0.1122], ["Ti", 0.1177, 0.9011, 0.5781], ["Al", 0.8762, 0.8932, 0.7364], ["O", 0.1971, 0.4744, 0.1122], ["Ti", 0.5194, 0.2681, 0.2913], ["Ti", 0.5638, 0.1277, 0.0635], ["O", 0.6441, 0.3998, 0.8333], ["O", 0.8661, 0.7345, 0.7148], ["N", 0.8243, 0.3146, 0.5413], ["N", 0.7211, 0.9548, 0.7664], ["O", 0.3876, 0.1609, 0.3385], ["Ti", 0.9568, 0.4214, 0.2272], ["Al", 0.6872, 0.1065, 0.8318], ["Ti", 0.0879, 0.6096, 0.6745], ["O", 0.8567, 0.8092, 0.052], ["Ti", 0.3044, 0.3391, 0.1004], ["O", 0.0591, 0.5357, 0.3046], ["Al", 0.2868, 0.4414, 0.5491], ["Al", 0.2372, 0.4285, 0.8309], ["Al", 0.104, 0.5459, 0.9897], ["O", 0.4644, 0.627, 0.2858], ["N", 0.4563, 0.0079, 0.0713], ["O", 0.9241, 0.0727, 0.1536], ["O", 0.9606, 0.5309, 0.0862], ["Al", 0.4971, 0.8383, 0.4707], ["O", 0.2469, 0.6787, 0.2512], ["N", 0.3343, 0.3811, 0.265], ["O", 0.4652, 0.5832, 0.8036], ["Al", 0.7616, 0.7583, 0.3212], ["O", 0.4863, 0.5254, 0.0269], ["N", 0.9596, 0.9546, 0.6089], ["O", 0.8682, 0.3466, 0.8594], ["Ti", 0.3214, 0.9983, 0.3676], ["O", 0.0614, 0.8843, 0.4209], ["Al", 0.947, 0.615, 0.3958], ["N", 0.6015, 0.4194, 0.282], ["O", 0.4387, 0.9136, 0.8209], ["Al", 0.5017, 0.4417, 0.8799], ["N", 0.644, 0.1361, 0.228], ["O", 0.2818, 0.9344, 0.2133], ["O", 0.7266, 0.3396, 0.0737], ["Ti", 0.7182, 0.7239, 0.0253], ["Al", 0.3473, 0.6746, 0.385], ["Al", 0.2154, 0.5188, 0.2714], ["Al", 0.9927, 0.2852, 0.9429], ["N", 0.3664, 0.3462, 0.8891], ["O", 0.6001, 0.8035, 0.9354], ["O", 0.2413, 0.3003, 0.5049], ["Ti", 0.7096, 0.4124, 0.418], ["O", 0.2661, 0.9924, 0.5311], ["Al", 0.7713, 0.6439, 0.6045], ["Ti", 0.0579, 0.1611, 0.2276], ["O", 0.6823, 0.6745, 0.1848], ["O", 0.544, 0.1523, 0.8889], ["O", 0.4343, 0.4454, 0.6038], ["Ti", 0.247, 0.2581, 0.3521], ["O", 0.4978, 0.9046, 0.6157], ["O", 0.7121, 0.2064, 0.7099], ["O", 0.2438, 0.571, 0.903], ["O", 0.9701, 0.9088, 0.8677], ["Ti", 0.9174, 0.9632, 0.4417], ["Al", 0.7886, 0.3571, 0.7128], ["O", 0.2639, 0.5473, 0.4337], ["O", 0.4984, 0.9942, 0.4023], ["O", 0.1618, 0.9441, 0.0319], ["O", 0.8206, 0.7036, 0.4653], ["O", 0.8454, 0.4942, 0.3471], ["Ti", 0.3563, 0.9889, 0.6806], ["O", 0.6385, 0.7098, 0.6759], ["Al", 0.3843, 0.6282, 0.9397], ["O", 0.1001, 0.706, 0.0587], ["Ti", 0.791, 0.2087, 0.148], ["N", 0.0614, 0.306, 0.3197], ["O", 0.2782, 0.1008, 0.9158], ["Ti", 0.5182, 0.5779, 0.6269], ["O", 0.8318, 0.288, 0.2939], ["O", 0.4516, 0.6804, 0.5223], ["O", 0.9617, 0.2907, 0.1032], ["Ti", 0.5556, 0.552, 0.19], ["N", 0.3609, 0.7617, 0.026], ["Ti", 0.2852, 0.0558, 0.0812], ["O", 0.9575, 0.1129, 0.3966], ["N", 0.0054, 0.1232, 0.9192], ["Al", 0.9298, 0.2654, 0.4246], ["O", 0.2004, 0.4777, 0.6812], ["Ti", 0.6556, 0.9998, 0.3514], ["O", 0.0233, 0.5946, 0.8363], ["O", 0.6598, 0.5274, 0.5319], ["O", 0.6225, 0.8181, 0.3768], ["O", 0.3514, 0.8305, 0.4037], ["O", 0.8153, 0.5173, 0.7012], ["Al", 0.7093, 0.1919, 0.5508], ["Al", 0.8684, 0.6125, 0.8184], ["Ti", 0.5934, 0.8525, 0.753], ["Al", 0.7548, 0.4251, 0.9457], ["O", 0.9118, 0.7114, 0.2677], ["Al", 0.9548, 0.6932, 0.1194], ["O", 0.3913, 0.1399, 0.6974], ["N", 0.7486, 0.0976, 0.9927], ["Ti", 0.1162, 0.0052, 0.8807], ["O", 0.0055, 0.5803, 0.5434], ["O", 0.1747, 0.0957, 0.3347], ["O", 0.1937, 0.9645, 0.7361], ["Ti", 0.8932, 0.0111, 0.9994], ["Al", 0.3941, 0.1905, 0.847], ["O", 0.6055, 0.263, 0.4486], ["N", 0.2089, 0.2027, 0.1354], ["Ti", 0.2338, 0.7896, 0.1255], ["N", 0.7703, 0.5911, 0.9474], ["O", 0.109, 0.3852, 0.9133]]}, "structure_after_r2scan": {"lattice_angstrom": [[11.157, 0.144, 0.033], [0.144, 11.318, 0.045], [0.033, 0.045, 10.917]], "sites_fractional": [["O", 0.8058, 0.9144, 0.3147], ["O", 0.7301, 0.0534, 0.4867], ["O", 0.1575, 0.7481, 0.6337], ["Al", 0.4614, 0.8762, 0.9778], ["O", 0.4663, 0.256, 0.1148], ["Ti", 0.1197, 0.8977, 0.5754], ["Al", 0.8732, 0.8891, 0.7394], ["O", 0.2003, 0.4744, 0.1147], ["Ti", 0.5126, 0.274, 0.2966], ["Ti", 0.562, 0.1271, 0.0669], ["O", 0.6446, 0.3998, 0.828], ["O", 0.8592, 0.7335, 0.7237], ["N", 0.8189, 0.3155, 0.5426], ["N", 0.717, 0.9531, 0.7648], ["O", 0.3875, 0.1614, 0.3425], ["Ti", 0.9584, 0.4222, 0.2284], ["Al", 0.6852, 0.1034, 0.8301], ["Ti", 0.0931, 0.6101, 0.6757], ["O", 0.8563, 0.797, 0.0484], ["Ti", 0.3047, 0.3368, 0.1012], ["O", 0.0603, 0.5295, 0.3091], ["Al", 0.2922, 0.4425, 0.548], ["Al", 0.2404, 0.4291, 0.8315], ["Al", 0.1073, 0.5475, 0.991], ["O", 0.4608, 0.6268, 0.2812], ["N", 0.4552, 0.0091, 0.0732], ["O", 0.9247, 0.0806, 0.1566], ["O", 0.9663, 0.5337, 0.0878], ["Al", 0.4957, 0.8355, 0.4671], ["O", 0.2431, 0.6789, 0.2508], ["N", 0.332, 0.3773, 0.2715], ["O", 0.4643, 0.5811, 0.8018], ["Al", 0.765, 0.7583, 0.3243], ["O", 0.4866, 0.5233, 0.0262], ["N", 0.9591, 0.945, 0.6076], ["O", 0.8688, 0.3487, 0.8592], ["Ti", 0.3224, 0.9968, 0.3648], ["O", 0.0663, 0.8901, 0.414], ["Al", 0.9462, 0.6103, 0.3987], ["N", 0.5963, 0.4203, 0.2815], ["O", 0.4386, 0.9151, 0.8226], ["Al", 0.5011, 0.4397, 0.877], ["N", 0.6454, 0.135, 0.2296], ["O", 0.2789, 0.9329, 0.2096], ["O", 0.7207, 0.3358, 0.073], ["Ti", 0.7195, 0.7191, 0.0258], ["Al", 0.3451, 0.6764, 0.3841], ["Al", 0.217, 0.5203, 0.2737], ["Al", 0.9957, 0.2909, 0.9421], ["N", 0.3698, 0.3436, 0.8862], ["O", 0.6, 0.8035, 0.9379], ["O", 0.2433, 0.304, 0.5111], ["Ti", 0.7096, 0.4125, 0.4152], ["O", 0.2661, 0.9924, 0.5285], ["Al", 0.768, 0.6431, 0.6089], ["Ti", 0.0586, 0.1662, 0.2273], ["O", 0.6838, 0.6736, 0.1886], ["O", 0.5423, 0.1482, 0.8894], ["O", 0.4394, 0.4474, 0.5993], ["Ti", 0.2468, 0.2558, 0.3583], ["O", 0.495, 0.903, 0.6128], ["O", 0.7122, 0.2061, 0.7119], ["O", 0.2464, 0.5691, 0.9035], ["O", 0.9681, 0.9196, 0.8686], ["Ti", 0.9209, 0.9639, 0.4383], ["Al", 0.7828, 0.3589, 0.7134], ["O", 0.2665, 0.55, 0.4342], ["O", 0.4954, 0.9883, 0.3938], ["O", 0.16, 0.9477, 0.0289], ["O", 0.8208, 0.6984, 0.4688], ["O", 0.845, 0.4953, 0.3456], ["Ti", 0.3573, 0.9889, 0.6805], ["O", 0.6336, 0.7095, 0.6755], ["Al", 0.3844, 0.6273, 0.9399], ["O", 0.102, 0.7069, 0.0566], ["Ti", 0.7871, 0.2094, 0.1518], ["N", 0.0581, 0.3041, 0.324], ["O", 0.2778, 0.1, 0.9096], ["Ti", 0.5191, 0.578, 0.6248], ["O", 0.8272, 0.2911, 0.297], ["O", 0.4509, 0.6812, 0.5199], ["O", 0.9627, 0.2956, 0.104], ["Ti", 0.5585, 0.5542, 0.1881], ["N", 0.3603, 0.7618, 0.0247], ["Ti", 0.2844, 0.0553, 0.0792], ["O", 0.957, 0.1139, 0.4001], ["N", 0.0096, 0.1315, 0.9177], ["Al", 0.9257, 0.263, 0.4266], ["O", 0.2058, 0.4803, 0.6809], ["Ti", 0.6562, 0.9979, 0.3518], ["O", 0.0244, 0.5947, 0.8376], ["O", 0.6609, 0.5283, 0.5301], ["O", 0.6266, 0.8183, 0.3804], ["O", 0.3502, 0.8297, 0.4006], ["O", 0.815, 0.5173, 0.7022], ["Al", 0.7067, 0.1938, 0.5509], ["Al", 0.8688, 0.6073, 0.8213], ["Ti", 0.5926, 0.8524, 0.7528], ["Al", 0.7516, 0.4222, 0.9455], ["O", 0.9159, 0.7107, 0.2712], ["Al", 0.9586, 0.692, 0.1205], ["O", 0.3935, 0.1367, 0.692], ["N", 0.7506, 0.1009, 0.9911], ["Ti", 0.1178, 0.01, 0.8767], ["O", 0.0083, 0.5795, 0.5474], ["O", 0.1764, 0.0973, 0.3314], ["O", 0.1931, 0.9611, 0.7327], ["Ti", 0.8989, 0.0242, 0.9968], ["Al", 0.3945, 0.1892, 0.8429], ["O", 0.6029, 0.2672, 0.4494], ["N", 0.2111, 0.205, 0.1304], ["Ti", 0.2315, 0.791, 0.1244], ["N", 0.7657, 0.5842, 0.95], ["O", 0.1122, 0.3875, 0.9139]]}, "run_times": ["r²SCAN and HSE06 on the channel's crystal in our DFT code (4 atoms): 11 s on 16 vCPUs (Intel Xeon).", "melt, quench and vibrations of the glass with PET-MAD, 6 runs (114 atoms): 3,258 to 14,313 s each on 4 vCPUs (AMD EPYC).", "r²SCAN relaxation of the glass in our DFT code, 6 runs (114 atoms): 210 to 437 s each on 16 vCPUs (AMD EPYC, Intel Xeon).", "levels of the glass in our DFT code, once with HSE06 and twice with dielectric-dependent PBE0, 6 runs (114 atoms): 281 to 452 s each on 16 vCPUs (AMD EPYC, Intel Xeon).", "melt and quench of the insulator on the channel with PET-MAD, 10 runs (295 atoms): 728 to 14,176 s each on 16 vCPUs (AMD EPYC, Intel Xeon).", "r²SCAN relaxation of the stack in our DFT code, 10 runs (385 atoms): 306 to 834 s each on 16 vCPUs (AMD EPYC, Intel Xeon)."]}